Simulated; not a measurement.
{"series": "The ions of Ni(EtCp)₂₋ₙ(OH)ₙ, in the gas", "what_changes": "the number of EtCp ligands that OH replaces, n", "about": "These values are gathered from the members' own records, and the series may have further members that aren't given here. A pair of members is compared in the methods that have both. The methods disagree on it if two put it in opposite orders, each by more than any stated margin, and it's otherwise too close to tell if one is within that margin. Signs are counted likewise. A percentage is null where the mean size is within the margin. Agreement between methods doesn't show that they're right.", "quantities": [{"quantity": "the vertical ionisation energy, in eV", "methods_and_checks": ["Single points in PySCF, in a triple-zeta basis with diffuse functions (quadruple zeta for CCSD(T)), on ωB97X-D3(BJ) structures, with a shared spin–orbit shift and, unless the value is vertical, zero-point energy. A member may never have been made. The check that follows covers only the members that are marked as within it. On 24 measured vertical ionisation energies of transition metals' compounds (d⁰ and d¹⁰ halides and oxides, metallocenes and two carbonyls), ωB97M-V is off by a mean of 0.22 eV (2.3%), which passes the limit of 5% that was set beforehand, as do its trends."], "members": [{"member": "Ni(EtCp)2", "note": "It's within the check. In the reference determinant of B2GP-PLYP-D3(BJ), Ni(EtCp)2⁺ at the neutral's structure is a mixture of spins (⟨S²⟩ is 1.41, against 0.75 for a pure doublet), which makes B2GP-PLYP-D3(BJ) less sure.", "ωB97M-V": 6.6, "PBE0-D3(BJ)": 6.43, "r²SCAN-D4": 6.1, "B2GP-PLYP-D3(BJ)": 6.62}, {"member": "Ni(EtCp)(OH)", "note": "In ωB97M-V, Ni(EtCp)(OH)⁺ at the neutral's structure is a mixture of spins (⟨S²⟩ is 1.21, against 0.75 for a pure doublet), and no energy is corrected for that.", "ωB97M-V": 8.05, "PBE0-D3(BJ)": 7.93, "r²SCAN-D4": 7.58, "B2GP-PLYP-D3(BJ)": 8.22}, {"member": "Ni(OH)2", "note": "In B2GP-PLYP-D3(BJ), Ni(OH)2⁺ at the neutral's structure slid away from the electronic state that it started in.", "ωB97M-V": 10.58, "PBE0-D3(BJ)": 10.25, "r²SCAN-D4": 9.98, "B2GP-PLYP-D3(BJ)": 10.9, "CCSD(T)": 10.71}], "agreement": {"margin": 0.05, "all methods": {"on_each_member's_sign": {"agree": 3, "disagree": 0}, "on_each_pair's_order": {"agree": 3, "disagree": 0}}, "PBE0-D3(BJ) against ωB97M-V": {"on_each_member's_sign": {"agree": 3, "disagree": 0}, "on_each_pair's_order": {"agree": 3, "disagree": 0}, "mean_difference": -0.207, "mean_absolute_difference_as_percent_of_the_mean_size": 2.5, "mean_absolute_difference_in_changes_between_members_as_percent_of_their_mean_size": 5.3}, "r²SCAN-D4 against ωB97M-V": {"on_each_member's_sign": {"agree": 3, "disagree": 0}, "on_each_pair's_order": {"agree": 3, "disagree": 0}, "mean_difference": -0.523, "mean_absolute_difference_as_percent_of_the_mean_size": 6.2, "mean_absolute_difference_in_changes_between_members_as_percent_of_their_mean_size": 3.3}, "B2GP-PLYP-D3(BJ) against ωB97M-V": {"on_each_member's_sign": {"agree": 3, "disagree": 0}, "on_each_pair's_order": {"agree": 3, "disagree": 0}, "mean_difference": 0.17, "mean_absolute_difference_as_percent_of_the_mean_size": 2.0, "mean_absolute_difference_in_changes_between_members_as_percent_of_their_mean_size": 7.5}}}, {"quantity": "the adiabatic ionisation energy, in eV", "methods_and_checks": ["Single points in PySCF, in a triple-zeta basis with diffuse functions (quadruple zeta for CCSD(T)), on ωB97X-D3(BJ) structures, with a shared spin–orbit shift and, unless the value is vertical, zero-point energy. A member may never have been made. Each ion has the lowest form that any start reached. Other isomers weren't searched for, and may lie lower. The check that follows covers only the members that are marked as within it. On 23 measured adiabatic ionisation energies of transition metals' compounds (small oxides, carbonyls, Cp compounds and three monofluorides), ωB97M-V is off by a mean of 0.22 eV (2.9%), which passes the limit of 5% that was set beforehand, as do its trends."], "members": [{"member": "Ni(EtCp)2", "note": "It's within the check. In the reference determinant of B2GP-PLYP-D3(BJ), Ni(EtCp)2⁺ is a mixture of spins (⟨S²⟩ is 1.24, against 0.75 for a pure doublet), which makes B2GP-PLYP-D3(BJ) less sure.", "ωB97M-V": 6.24, "PBE0-D3(BJ)": 6.1, "r²SCAN-D4": 5.76, "B2GP-PLYP-D3(BJ)": 6.1}, {"member": "Ni(EtCp)(OH)", "note": "In ωB97M-V, Ni(EtCp)(OH)⁺ is a mixture of spins (⟨S²⟩ is 1.07, against 0.75 for a pure doublet), and no energy is corrected for that.", "ωB97M-V": 7.8, "PBE0-D3(BJ)": 7.68, "r²SCAN-D4": 7.31, "B2GP-PLYP-D3(BJ)": 7.94}, {"member": "Ni(OH)2", "ωB97M-V": 10.25, "PBE0-D3(BJ)": 9.98, "r²SCAN-D4": 9.71, "B2GP-PLYP-D3(BJ)": 10.73, "CCSD(T)": 10.38}], "agreement": {"margin": 0.05, "all methods": {"on_each_member's_sign": {"agree": 3, "disagree": 0}, "on_each_pair's_order": {"agree": 3, "disagree": 0}}, "PBE0-D3(BJ) against ωB97M-V": {"on_each_member's_sign": {"agree": 3, "disagree": 0}, "on_each_pair's_order": {"agree": 3, "disagree": 0}, "mean_difference": -0.177, "mean_absolute_difference_as_percent_of_the_mean_size": 2.2, "mean_absolute_difference_in_changes_between_members_as_percent_of_their_mean_size": 3.7}, "r²SCAN-D4 against ωB97M-V": {"on_each_member's_sign": {"agree": 3, "disagree": 0}, "on_each_pair's_order": {"agree": 3, "disagree": 0}, "mean_difference": -0.503, "mean_absolute_difference_as_percent_of_the_mean_size": 6.2, "mean_absolute_difference_in_changes_between_members_as_percent_of_their_mean_size": 1.5}, "B2GP-PLYP-D3(BJ) against ωB97M-V": {"on_each_member's_sign": {"agree": 3, "disagree": 0}, "on_each_pair's_order": {"agree": 3, "disagree": 0}, "mean_difference": 0.16, "mean_absolute_difference_as_percent_of_the_mean_size": 3.1, "mean_absolute_difference_in_changes_between_members_as_percent_of_their_mean_size": 15.5}}}, {"quantity": "the adiabatic electron affinity, in eV", "methods_and_checks": ["Single points in PySCF, in a triple-zeta basis with diffuse functions (quadruple zeta for CCSD(T)), on ωB97X-D3(BJ) structures, with a shared spin–orbit shift and, unless the value is vertical, zero-point energy. A member may never have been made. Each ion has the lowest form that any start reached. Other isomers weren't searched for, and may lie lower. The check that follows covers only the members that are marked as within it. On 36 measured adiabatic electron affinities of transition metals' compounds (mostly oxides and carbonyls, with only two halides), ωB97M-V is off by a mean of 0.20 eV (9.8%), which passes the limit of 12% that was set beforehand, as do its trends."], "members": [{"member": "Ni(EtCp)2", "note": "Ni(EtCp)2⁻ has 2 stretched or broken Ni–C bonds (2.85, 2.92 Å). So this value isn't comparable with an intact ion's.", "ωB97M-V": 0.62, "PBE0-D3(BJ)": 0.57, "r²SCAN-D4": 0.45, "B2GP-PLYP-D3(BJ)": 1.21}, {"member": "Ni(EtCp)(OH)", "note": "The double hybrid lies 0.65 eV outside the other functionals' range for this value. Either side may be wrong, as where one determinant describes a species badly.", "ωB97M-V": 1.04, "PBE0-D3(BJ)": 0.95, "r²SCAN-D4": 0.89, "B2GP-PLYP-D3(BJ)": 1.68}, {"member": "Ni(OH)2", "note": "In the reference determinant of B2GP-PLYP-D3(BJ), Ni(OH)2⁻ is a mixture of spins (⟨S²⟩ is 1.22, against 0.75 for a pure doublet), which makes B2GP-PLYP-D3(BJ) less sure.", "ωB97M-V": 1.62, "PBE0-D3(BJ)": 1.53, "r²SCAN-D4": 1.54, "B2GP-PLYP-D3(BJ)": 1.58, "CCSD(T)": 1.76}], "agreement": {"margin": 0.05, "all methods": {"on_each_member's_sign": {"agree": 3, "disagree": 0}, "on_each_pair's_order": {"agree": 2, "disagree": 1}}, "PBE0-D3(BJ) against ωB97M-V": {"on_each_member's_sign": {"agree": 3, "disagree": 0}, "on_each_pair's_order": {"agree": 3, "disagree": 0}, "mean_difference": -0.0767, "mean_absolute_difference_as_percent_of_the_mean_size": 7.0, "mean_absolute_difference_in_changes_between_members_as_percent_of_their_mean_size": 4.0}, "r²SCAN-D4 against ωB97M-V": {"on_each_member's_sign": {"agree": 3, "disagree": 0}, "on_each_pair's_order": {"agree": 3, "disagree": 0}, "mean_difference": -0.133, "mean_absolute_difference_as_percent_of_the_mean_size": 12.2, "mean_absolute_difference_in_changes_between_members_as_percent_of_their_mean_size": 9.0}, "B2GP-PLYP-D3(BJ) against ωB97M-V": {"on_each_member's_sign": {"agree": 3, "disagree": 0}, "on_each_pair's_order": {"agree": 2, "disagree": 1}, "mean_difference": 0.397, "mean_absolute_difference_as_percent_of_the_mean_size": 38.7, "mean_absolute_difference_in_changes_between_members_as_percent_of_their_mean_size": 68.0}}}, {"quantity": "the peak of the total cross section for ionisation by electrons, in Å²", "methods_and_checks": ["The binary-encounter-Bethe (BEB) model, on PySCF's Hartree–Fock orbitals with its threshold moved to DFT's ionisation energy, or on G₀W₀'s levels from ωB97X-D3(BJ). Both have core potentials beyond Ne. On 1 measured peak cross section of a transition metal's compound, BEB on Hartree–Fock's levels is off by 0.30 Å² (2.0%), but that is too few to judge."], "members": [{"member": "Ni(EtCp)2", "BEB on Hartree–Fock's levels": 34.0, "BEB on G₀W₀'s levels": 39.5}, {"member": "Ni(EtCp)(OH)", "BEB on Hartree–Fock's levels": 19.2, "BEB on G₀W₀'s levels": 22.3}, {"member": "Ni(OH)2", "BEB on Hartree–Fock's levels": 6.48, "BEB on G₀W₀'s levels": 7.74}], "agreement": {"BEB on G₀W₀'s levels against BEB on Hartree–Fock's levels": {"on_each_member's_sign": {"agree": 3, "disagree": 0}, "on_each_pair's_order": {"agree": 3, "disagree": 0}, "mean_difference": 3.29, "mean_absolute_difference_as_percent_of_the_mean_size": 16.5, "mean_absolute_difference_in_changes_between_members_as_percent_of_their_mean_size": 15.4}}}, {"quantity": "the mean static electronic polarisability, in Å³", "methods_and_checks": ["ωB97M-V without its VV10 term, in PySCF, with all electrons in x2c-TZVPPall and diffuse functions. The polarisability is the electronic part alone, from the dipole in small static fields. The check that follows covers only the members that are marked as within it. On 16 measured polarisabilities (of hydrides, halides, three metallocenes and OsO4), ωB97M-V is off by a mean of 0.31 Å³ (3.6%), which passes the limit of 6% that was set beforehand, as do its trends."], "members": [{"member": "Ni(EtCp)2", "ωB97M-V": 26.2}, {"member": "Ni(EtCp)(OH)", "ωB97M-V": 15.7}, {"member": "Ni(OH)2", "ωB97M-V": 5.28}]}]}